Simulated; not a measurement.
{"formula": "MgHgZn2Se4", "space_group": "I-42m", "property": "point defect", "of": {"defect": "Li on Mg's site"}, "method": {"name": "HSE06 supercell at one k-point, with the atoms held where r²SCAN+rVV10 left them after a search in PBEsol, and corrected for its size", "program": "VASP 6.6.1, with our DFT code for the band gap and the permittivities, and pydefect 0.10.1 for the correction"}, "notes": ["Charges from +1 to −1 were calculated, in a supercell of 48 atoms whose images lie 10.9 Å apart. There, at one mean-value k-point, away from Γ, VASP relaxed nine defect structures with PBEsol, and then, with r²SCAN+rVV10, the best at each charge that the defect held. A relaxation stops, often at its first step in the second functional, once it is predicted to gain under 4 meV more in the first or 8 meV in the second, and that gain is counted. One that runs out of steps may have up to 50 meV left. The size correction (after Kumagai and Oba) uses a static permittivity of 10.7 to 10.8 by axis.", "This Li has no valence electron left to give once the defect's charge is −1, so at +1 the further holes are on the host's atoms. Only the nearest neighbours are listed, so longer bonds may be left out.", "The remaining notes are on the crystal's structure and ground state.", "The gap in r²SCAN+rVV10 is typically 20 to 30% too narrow, by our tests.", "With spin–orbit coupling a gap in r²SCAN+rVV10 is usually too narrow, so it needn't be nearer the real one than the gap without."], "structure": {"cell": {"a": 5.789, "c": 11.845}, "sites": [["Mg", "2a", 0, 0, 0], ["Hg", "2b", 0, 0, 0.5], ["Zn", "4d", 0, 0.5, 0.25], ["Se", "8i", 0.2421, 0.2421, 0.1352]], "relaxed_in": "r²SCAN+rVV10", "starting_structure": "a calculated one from the Alexandria database"}, "values": {"host_band_gap_eV": 1.98, "stable_charges": [1, -1], "transition_levels": [{"charges": "+1/-1", "above_valence_band_eV": 0.4, "below_conduction_band_eV": 1.58}]}, "ground_state": {"method": "r²SCAN+rVV10", "program": "our DFT code", "energy_above_hull_meV_per_atom": 29, "magnetic_order": "none"}, "notes_on_the_results": {"notes": ["VASP then ran HSE06 on three of the defect's structures and on the perfect cell, with the atoms held. Those are the states that were stable in r²SCAN or might become so, and the hybrid hasn't tested any other charge. The valence-band top is the perfect cell's highest level, moved by r²SCAN's step from its k-point to the true top, and the gap of 2.0 eV is HSE06's by our DFT code. These values leave out spin–orbit coupling, which narrows the ground state's gap by 0.11 eV.", "As the Fermi level rises through the gap, the defect's charge goes from +1 to −1. (+1/−1) lies 0.40 eV above the valence-band top and 1.58 eV below the conduction-band bottom. It takes more than one electron at once (negative U), and there the charge 0 lies 0.23 eV higher.", "Counting from the valence-band top, the study from r²SCAN+rVV10's energies, in the same gap, has (+1/−1) at 0.26 eV.", "At a charge of −1, it has 4 Se at 2.47 Å, where Mg had 4 Se at 2.55 Å. At a charge of +1, it has 4 Se at 2.38 to 2.53 Å, where Mg had 4 Se at 2.55 Å, and lies 0.4 Å off the site, and 2 Se atoms have moved 0.8 Å off their sites, and two Se have formed a bond of 2.45 Å."], "on_the_method": {"known_error": "Only two deep acceptors' levels were checked, which were 0.06 and 0.13 eV deeper than measured."}}, "run_times": {"this_property": ["Our DFT code, r²SCAN single point, 2 runs (8 atoms): 5 s (75 k-points) and 17 s (200 k-points) on 4 vCPUs (AMD EPYC).", "Our DFT code, r²SCAN single point with band energies, 2 runs (8 atoms, 75 k-points): 11 s (bands at 3 k-points) and 13 s (bands at 49 k-points) on 4 vCPUs (AMD EPYC).", "Our DFT code, HSE06 single point (8 atoms, 75 k-points): 39 s on 16 vCPUs (AMD EPYC).", "Our DFT code, r²SCAN single point with band energies (8 atoms, 5×5×5 k-mesh, bands at 4 k-points): 11 s on 4 vCPUs (AMD EPYC).", "Our DFT code, r²SCAN DFPT Γ-point phonons, permittivity and Born charges with their ground state (8 atoms, 147 k-points, further k-points of its own for the field's response): 54 s on 16 vCPUs (AMD EPYC).", "pydefect, finite-size charge corrections, 10 runs: 2 to 4 s each on 4 vCPUs (AMD EPYC), summing to 32 s.", "Its runs, timed or not, include those on the perfect crystal, and the semilocal search for the defect's structures."]}}